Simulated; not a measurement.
{"formula": "CaGa2O4", "space_group": "P2_1/c", "property": "band gap under pressure", "method": {"name": "r²SCAN, from cells of slightly less and more volume with the shape and atoms relaxed, at 0 K", "program": "dft", "known_error": "In our tests of r²SCAN on nine mostly stiff crystals without moments, the gap's dE/d ln V was on average 1.0 eV from the measured one and its dE/dP 7 meV per GPa, though a soft crystal's error per GPa can be many times that."}, "notes": ["The remaining notes are on the crystal's structure and ground state.", "The gap in r²SCAN is typically 20 to 30% too narrow, by our tests."], "structure": {"cell": {"a": 7.967, "b": 8.807, "c": 10.588, "beta": 94.86}, "sites": [["Ca", "4e", -0.0009, 0.2127, 0.1297], ["Ca", "4e", 0.4615, 0.236, 0.1468], ["Ga", "4e", 0.1749, 0.554, 0.1392], ["Ga", "4e", 0.2356, 0.059, 0.3698], ["Ga", "4e", 0.2898, 0.6096, 0.6177], ["Ga", "4e", 0.3011, 0.0951, 0.8907], ["O", "4e", 0.029, 0.5285, 0.825], ["O", "4e", 0.1362, 0.7426, 0.0702], ["O", "4e", 0.2085, 0.0703, 0.044], ["O", "4e", 0.2317, 0.2454, 0.2856], ["O", "4e", 0.2753, 0.0848, 0.5411], ["O", "4e", 0.2752, 0.587, 0.303], ["O", "4e", 0.3723, 0.5633, 0.7819], ["O", "4e", 0.4871, 0.6639, 0.5525]], "relaxed_in": "r²SCAN", "starting_structure": "a measured one from the Crystallography Open Database"}, "values": {"gap_slope_with_pressure_meV_per_GPa": 32.8, "gap_slope_with_log_volume_eV": -2.71, "least_direct_gap_slope_with_log_volume_eV": -2.71, "hydrostatic_bulk_modulus_GPa": 82.5}, "ground_state": {"method": "r²SCAN", "program": "dft", "energy_above_hull_meV_per_atom": 1, "band_gap_eV": 3.79, "magnetic_order": "none"}, "notes_on_the_results": {"notes": ["With 2% less and more volume (steps of 0.02 in ln V), and the shape and atoms relaxed, the pressure changes by +1.73 and −1.57 GPa, which is a bulk modulus of 82.5 GPa. Each 1% of volume changes a by 0.48%, b by 0.32% and c by 0.20%, and the angles too.", "The r²SCAN gap changes by +53 meV when squeezed and by −56 meV when stretched, so dE/d ln V is −2.71 eV and dE/dP is 32.8 meV per GPa.", "The gap stays direct, so the least direct gap has nearly the same slope."]}, "run_times": {"this_property": ["r²SCAN relaxation in a fixed cell, 7 runs (56 atoms, 60 k-points): from 54 s (3 steps) to 82 s (4 steps) on 16 vCPUs (AMD EPYC), summing to 8.1 min.", "r²SCAN single point with band energies, 3 runs (56 atoms, bands at 47 k-points): from 37 s to 50 s (both of those: 18 k-points) on 16 vCPUs (AMD EPYC), summing to 2.1 min.", "Together these used 2.7 vCPU-hours."]}}